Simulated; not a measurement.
{"formula": "SrNb2V2O11", "space_group": "Cm", "property": "electric field gradients and quadrupole couplings", "method": {"name": "r²SCAN", "program": "dft", "known_error": "In our tests on 74 crystals, 83 quadrupole couplings of various elements lay typically 10% from the measured ones, and within 25% four times in five, though small ones can be far off."}, "notes": ["The gradients are for atoms at rest. Vzz is the tensor's principal value of largest size. A coupling is the size of eQVzz/h, for the isotope's tabulated quadrupole moment Q (Stone, IAEA, INDC(NDS)-0833, 2021). A site's number counts its element's sites in the structure's order.", "The remaining notes are on the crystal's structure and ground state.", "In our tests on thirteen oxides of pentavalent V, the gap in r²SCAN was from 13% narrower than the measured one to 30% wider, and more often wider."], "caution": "Some of these results are doubtful; see the notes after them.", "structure": {"cell": {"a": 9.524, "b": 5.552, "c": 9.503, "beta": 109.21}, "sites": [["Sr", "2a", 0, 0, 0], ["Nb", "2a", 0.0863, 0, 0.3896], ["Nb", "2a", 0.827, 0, 0.6116], ["V", "2a", 0.366, 0, 0.1851], ["V", "2a", 0.5735, 0, 0.8156], ["O", "2a", 0.2328, 0, 0.2717], ["O", "2a", 0.2718, 0, 1.0065], ["O", "2a", 0.5984, 0, -0.0058], ["O", "2a", 0.7466, 0, 0.7897], ["O", "2a", 0.9266, 0, 0.4685], ["O", "4b", 0.1918, 0.2505, 0.5165], ["O", "4b", 0.4746, 0.2593, 0.2262], ["O", "4b", 0.4743, 0.2592, 0.7444]], "relaxed_in": "r²SCAN", "starting_structure": "a calculated one from the Open Quantum Materials Database"}, "values": {"sites": {"Sr": {"Vzz_1e21_V_per_m2": -5.97, "asymmetry": 0.76, "isotope": "87Sr", "quadrupole_coupling_size_MHz": 44.0, "highest_NQR_line_MHz": 6.98}, "Nb1": {"Vzz_1e21_V_per_m2": -1.25, "asymmetry": 0.54, "Vzz_axis": "at 50° to its shortest bond (to O)", "isotope": "93Nb", "quadrupole_coupling_size_MHz": 9.68, "highest_NQR_line_MHz": 1.58}, "Nb2": {"Vzz_1e21_V_per_m2": -1.36, "asymmetry": 0.2, "Vzz_axis": "at 77° to its shortest bond (to O)", "isotope": "93Nb", "quadrupole_coupling_size_MHz": 10.5, "highest_NQR_line_MHz": 1.74}, "V1": {"Vzz_1e21_V_per_m2": 1.63, "asymmetry": 0.34, "isotope": "51V", "quadrupole_coupling_size_MHz": 2.04, "highest_NQR_line_MHz": 0.433}, "V2": {"Vzz_1e21_V_per_m2": 1.1, "asymmetry": 0.81, "isotope": "51V", "quadrupole_coupling_size_MHz": 1.38, "highest_NQR_line_MHz": 0.275}, "O1": {"Vzz_1e21_V_per_m2": 3.21, "asymmetry": 0.19, "isotope": "17O", "quadrupole_coupling_size_MHz": 1.98, "highest_NQR_line_MHz": 0.591}, "O2": {"Vzz_1e21_V_per_m2": 0.49, "asymmetry": 0.17, "isotope": "17O", "quadrupole_coupling_size_MHz": 0.303, "highest_NQR_line_MHz": 0.09}, "O3": {"Vzz_1e21_V_per_m2": -0.57, "asymmetry": 0.71, "isotope": "17O", "quadrupole_coupling_size_MHz": 0.35, "highest_NQR_line_MHz": 0.097}, "O4": {"Vzz_1e21_V_per_m2": 3.57, "asymmetry": 0.09, "isotope": "17O", "quadrupole_coupling_size_MHz": 2.21, "highest_NQR_line_MHz": 0.662}, "O5": {"Vzz_1e21_V_per_m2": 1.28, "asymmetry": 0.71, "isotope": "17O", "quadrupole_coupling_size_MHz": 0.794, "highest_NQR_line_MHz": 0.22}, "O6": {"Vzz_1e21_V_per_m2": 1.37, "asymmetry": 0.73, "isotope": "17O", "quadrupole_coupling_size_MHz": 0.85, "highest_NQR_line_MHz": 0.235}, "O7": {"Vzz_1e21_V_per_m2": 3.59, "asymmetry": 0.17, "isotope": "17O", "quadrupole_coupling_size_MHz": 2.22, "highest_NQR_line_MHz": 0.663}, "O8": {"Vzz_1e21_V_per_m2": 3.39, "asymmetry": 0.27, "isotope": "17O", "quadrupole_coupling_size_MHz": 2.1, "highest_NQR_line_MHz": 0.621}}}, "ground_state": {"method": "r²SCAN", "program": "dft", "energy_above_hull_meV_per_atom": 0, "magnetic_order": "none"}, "notes_on_the_results": {"notes": ["By Löwdin's projections, Nb1's d orbitals hold 2.95 electrons, and dxy + dx²−y² − (dxz + dyz)/2 − dz² is 0.00, with z along the axis of Vzz; Nb2's d orbitals hold 2.95 electrons, and dxy + dx²−y² − (dxz + dyz)/2 − dz² is 0.00, with z along the axis of Vzz. These counts move charge from anions to cations, so they compare only between sites with like neighbours, and to about 0.03 electron. A positive imbalance makes Vzz more positive, but uneven p orbitals, which aren't counted, often outweigh it.", "Where the asymmetry is near 1, Vzz's sign and axis say little."]}, "run_times": {"this_property": ["r²SCAN single point with electric field gradients (16 atoms, 192 k-points): 12 s on 16 vCPUs (Intel Xeon).", "r²SCAN single point (16 atoms, 192 k-points): 10 s on 16 vCPUs (AMD EPYC).", "Together these used 5.9 vCPU-minutes."]}}